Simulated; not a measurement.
{"material": "amorphous Ge₀.₉Ta₀.₁O₂.₀₅ on 4H-SiC", "family": "amorphous insulators on GaN and silicon carbide", "design": {"channel": "4H-SiC", "host": "Ge", "guest": "Ta", "share": 0.1, "nitrogen": 0}, "what": "one periodic stack of amorphous Ge₀.₉Ta₀.₁O₂.₀₅ and 4H-SiC(0001), with two interfaces", "formula": "Ta4C120Ge32H24O86Si120", "method": "Quenched from the melt with the learned potential PET-MAD, and partly relaxed in r²SCAN with the channel's inner planes held. The barriers use this stack's line-up, HSE06 edges for the channel, and dielectric-dependent PBE0 edges for the vibrating glass. The channel is two mirrored halves, whose backs are capped with hydrogen and face each other across a gap.", "check_against_measurements": {"summary": "Barriers for holes were compared with 18 photoemission values from three groups, mostly of simple oxides on GaN. A change of insulator within one group's values was 0.63 eV off, against 1.03 eV for predicting no change, but among the metal oxides alone it was hardly better than predicting no change. Barriers for electrons failed the same check (1.6 eV off, no better than no change), and oxynitrides, the interface's own dipole and the other properties are unchecked.", "properties": {"barrier for holes": {"bar": "missed, with an error in a change of 0.63 eV, where 0.5 was allowed and predicting no change gives 1.03", "least_change_taken_as_resolved": "0.65 eV"}}, "failed": {"barrier for electrons": "an error in a change of 1.63 eV, against a bar of 0.50 and 1.60 for predicting no change"}}, "known_limit": "Against 12 measured cases on GaN and SiC, ten of this method's conduction edges were within about 0.8 eV, as often high as low. MgO's was about 3 eV too low, and that of an oxide of Al and Ti 1.5 eV too high. So a change in the barrier for electrons between insulators was no better than predicting none.", "caveats": ["By our own rule, a cell is partly crystallised if its cations' strongest Bragg peak is over half a perfect crystal's. Glassy ones have 0.15 to 0.4 of it, and some lie between.", "The hybrid's gaps of these glasses can miss those of real films by about 2 eV either way. Silica's is 9.9 eV against a measured 8.9 (Afanas'ev and Stesmans, 2000), and MgO's barriers on GaN are 2.3 eV for holes and 0.1 for electrons, against a measured 1.2 and 2.8 (Supardan and colleagues, 2019)."], "quench_ps": 14.1, "partly_crystallised": false, "strongest_bragg_peak_of_the_cations": 0.315, "barriers_ev": {"electrons": 0.276, "holes": 3.221}, "r2scan_gap_at_one_k_point_ev": 2.333, "largest_force_left_ev_angstrom": 0.28, "structure_from_learned_potential": {"lattice_angstrom": [[9.228, 5.328, 0.0], [-9.228, 5.328, 0.0], [0.0, 0.0, 47.539]], "sites_fractional": [["Si", 0.0035, 0.5003, 0.577], ["Si", 0.1637, 0.8375, 0.5766], ["Si", 0.9987, 0.9999, 0.575], ["Si", 0.1688, 0.3358, 0.575], ["Si", 0.3306, 0.6632, 0.5771], ["Si", 0.3358, 0.1684, 0.5758], ["Si", 0.5041, 0.5018, 0.5772], ["Si", 0.6662, 0.8373, 0.5765], ["Si", 0.5008, 0.0056, 0.5761], ["Si", 0.6701, 0.337, 0.5762], ["Si", 0.8327, 0.6673, 0.5756], ["Si", 0.8404, 0.1701, 0.5758], ["C", 0.1668, 0.6704, 0.564], ["C", 0.3328, 0.0013, 0.5629], ["C", 0.1679, 0.1671, 0.5633], ["C", 0.3374, 0.5006, 0.5632], ["C", 0.4975, 0.8348, 0.5643], ["C", 0.5021, 0.3348, 0.5631], ["C", 0.6667, 0.6695, 0.5633], ["C", 0.8339, 0.0011, 0.5626], ["C", 0.671, 0.17, 0.5637], ["C", 0.8366, 0.5016, 0.5634], ["C", 0.998, 0.834, 0.5627], ["C", 0.0033, 0.3363, 0.562], ["Si", 0.1666, 0.6674, 0.524], ["Si", 0.3332, 0.9999, 0.5234], ["Si", 0.167, 0.1669, 0.5234], ["Si", 0.3344, 0.5002, 0.5236], ["Si", 0.4991, 0.8333, 0.524], ["Si", 0.5002, 0.3337, 0.5235], ["Si", 0.6663, 0.6671, 0.5236], ["Si", 0.8333, 0.9999, 0.5232], ["Si", 0.6676, 0.1675, 0.5237], ["Si", 0.8341, 0.5, 0.5236], ["Si", 0.9993, 0.8331, 0.5232], ["Si", 0.0004, 0.3341, 0.5231], ["C", 0.1667, 0.5, 0.5104], ["C", 0.3333, 0.8333, 0.5104], ["C", 0.1667, 1.0, 0.5104], ["C", 0.3333, 0.3333, 0.5104], ["C", 0.5, 0.6667, 0.5104], ["C", 0.5, 0.1667, 0.5104], ["C", 0.6667, 0.5, 0.5104], ["C", 0.8333, 0.8333, 0.5104], ["C", 0.6667, 1.0, 0.5104], ["C", 0.8333, 0.3333, 0.5104], ["C", 0.0, 0.6667, 0.5104], ["C", 0.0, 0.1667, 0.5104], ["Si", 0.1667, 0.5, 0.4705], ["Si", 0.3333, 0.8333, 0.4705], ["Si", 0.1667, 1.0, 0.4705], ["Si", 0.3333, 0.3333, 0.4705], ["Si", 0.5, 0.6667, 0.4705], ["Si", 0.5, 0.1667, 0.4705], ["Si", 0.6667, 0.5, 0.4705], ["Si", 0.8333, 0.8333, 0.4705], ["Si", 0.6667, 1.0, 0.4705], ["Si", 0.8333, 0.3333, 0.4705], ["Si", 0.0, 0.6667, 0.4705], ["Si", 0.0, 0.1667, 0.4705], ["C", 0.1667, 0.6667, 0.4573], ["C", 0.3333, 0.0, 0.4573], ["C", 0.1667, 0.1667, 0.4573], ["C", 0.3333, 0.5, 0.4573], ["C", 0.5, 0.8333, 0.4573], ["C", 0.5, 0.3333, 0.4573], ["C", 0.6667, 0.6667, 0.4573], ["C", 0.8333, 0.0, 0.4573], ["C", 0.6667, 0.1667, 0.4573], ["C", 0.8333, 0.5, 0.4573], ["C", 0.0, 0.8333, 0.4573], ["C", 0.0, 0.3333, 0.4573], ["Si", 0.1667, 0.6667, 0.4176], ["Si", 0.3333, 0.0, 0.4176], ["Si", 0.1667, 0.1667, 0.4176], ["Si", 0.3333, 0.5, 0.4176], ["Si", 0.5, 0.8333, 0.4176], ["Si", 0.5, 0.3333, 0.4176], ["Si", 0.6667, 0.6667, 0.4176], ["Si", 0.8333, 0.0, 0.4176], ["Si", 0.6667, 0.1667, 0.4176], ["Si", 0.8333, 0.5, 0.4176], ["Si", 0.0, 0.8333, 0.4176], ["Si", 0.0, 0.3333, 0.4176], ["C", 1.0, 0.5, 0.4044], ["C", 0.1667, 0.8333, 0.4044], ["C", 0.0, 0.0, 0.4044], ["C", 0.1667, 0.3333, 0.4044], ["C", 0.3333, 0.6667, 0.4044], ["C", 0.3333, 0.1667, 0.4044], ["C", 0.5, 0.5, 0.4044], ["C", 0.6667, 0.8333, 0.4044], ["C", 0.5, 1.0, 0.4044], ["C", 0.6667, 0.3333, 0.4044], ["C", 0.8333, 0.6667, 0.4044], ["C", 0.8333, 0.1667, 0.4044], ["Si", 1.0, 0.5, 0.3646], ["Si", 0.1667, 0.8333, 0.3646], ["Si", 0.0, 0.0, 0.3646], ["Si", 0.1667, 0.3333, 0.3646], ["Si", 0.3333, 0.6667, 0.3646], ["Si", 0.3333, 0.1667, 0.3646], ["Si", 0.5, 0.5, 0.3646], ["Si", 0.6667, 0.8333, 0.3646], ["Si", 0.5, 1.0, 0.3646], ["Si", 0.6667, 0.3333, 0.3646], ["Si", 0.8333, 0.6667, 0.3646], ["Si", 0.8333, 0.1667, 0.3646], ["C", 0.1667, 0.6667, 0.3513], ["C", 0.3333, 0.0, 0.3513], ["C", 0.1667, 0.1667, 0.3513], ["C", 0.3333, 0.5, 0.3513], ["C", 0.5, 0.8333, 0.3513], ["C", 0.5, 0.3333, 0.3513], ["C", 0.6667, 0.6667, 0.3513], ["C", 0.8333, 0.0, 0.3513], ["C", 0.6667, 0.1667, 0.3513], ["C", 0.8333, 0.5, 0.3513], ["C", 0.0, 0.8333, 0.3513], ["C", 0.0, 0.3333, 0.3513], ["H", 0.1667, 0.6667, 0.3288], ["H", 0.3333, 0.0, 0.3288], ["H", 0.1667, 0.1667, 0.3288], ["H", 0.3333, 0.5, 0.3288], ["H", 0.5, 0.8333, 0.3288], ["H", 0.5, 0.3333, 0.3288], ["H", 0.6667, 0.6667, 0.3288], ["H", 0.8333, 0.0, 0.3288], ["H", 0.6667, 0.1667, 0.3288], ["H", 0.8333, 0.5, 0.3288], ["H", 0.0, 0.8333, 0.3288], ["H", 0.0, 0.3333, 0.3288], ["Si", 0.0039, 0.5077, 0.9999], ["Si", 0.1698, 0.837, 0.0005], ["Si", 0.9926, 0.9956, 0.9973], ["Si", 0.1718, 0.3397, 0.9988], ["Si", 0.334, 0.6696, 0.0005], ["Si", 0.3305, 0.1692, 0.9998], ["Si", 0.5015, 0.5108, 0.0029], ["Si", 0.671, 0.8411, 0.9983], ["Si", 0.5005, 0.0042, 0.9991], ["Si", 0.6648, 0.34, 0.9997], ["Si", 0.8299, 0.6652, 0.0012], ["Si", 0.8379, 0.175, 0.0], ["C", 0.1692, 0.6711, 0.0139], ["C", 0.335, 0.0047, 0.0132], ["C", 0.1614, 0.1665, 0.0115], ["C", 0.3328, 0.5035, 0.0144], ["C", 0.5019, 0.8374, 0.0122], ["C", 0.4978, 0.3382, 0.0133], ["C", 0.6688, 0.6745, 0.0144], ["C", 0.8344, 0.0054, 0.0128], ["C", 0.6672, 0.172, 0.0121], ["C", 0.8341, 0.5006, 0.0137], ["C", 0.9997, 0.8344, 0.0125], ["C", 0.0055, 0.3407, 0.0126], ["Si", 0.167, 0.6673, 0.0532], ["Si", 0.3337, 0.0007, 0.0528], ["Si", 0.1649, 0.1662, 0.0521], ["Si", 0.3327, 0.5002, 0.0535], ["Si", 0.5007, 0.8341, 0.0524], ["Si", 0.4995, 0.3339, 0.053], ["Si", 0.6672, 0.6687, 0.0534], ["Si", 0.8337, 0.0007, 0.0524], ["Si", 0.6667, 0.1675, 0.0524], ["Si", 0.8335, 0.4997, 0.0531], ["Si", 1.0, 0.8339, 0.0525], ["Si", 0.0014, 0.3347, 0.0526], ["C", 0.1667, 0.5, 0.0661], ["C", 0.3333, 0.8333, 0.0661], ["C", 0.1667, 1.0, 0.0661], ["C", 0.3333, 0.3333, 0.0661], ["C", 0.5, 0.6667, 0.0661], ["C", 0.5, 0.1667, 0.0661], ["C", 0.6667, 0.5, 0.0661], ["C", 0.8333, 0.8333, 0.0661], ["C", 0.6667, 1.0, 0.0661], ["C", 0.8333, 0.3333, 0.0661], ["C", 0.0, 0.6667, 0.0661], ["C", 0.0, 0.1667, 0.0661], ["Si", 0.1667, 0.5, 0.1059], ["Si", 0.3333, 0.8333, 0.1059], ["Si", 0.1667, 1.0, 0.1059], ["Si", 0.3333, 0.3333, 0.1059], ["Si", 0.5, 0.6667, 0.1059], ["Si", 0.5, 0.1667, 0.1059], ["Si", 0.6667, 0.5, 0.1059], ["Si", 0.8333, 0.8333, 0.1059], ["Si", 0.6667, 1.0, 0.1059], ["Si", 0.8333, 0.3333, 0.1059], ["Si", 0.0, 0.6667, 0.1059], ["Si", 0.0, 0.1667, 0.1059], ["C", 0.1667, 0.6667, 0.1192], ["C", 0.3333, 0.0, 0.1192], ["C", 0.1667, 0.1667, 0.1192], ["C", 0.3333, 0.5, 0.1192], ["C", 0.5, 0.8333, 0.1192], ["C", 0.5, 0.3333, 0.1192], ["C", 0.6667, 0.6667, 0.1192], ["C", 0.8333, 0.0, 0.1192], ["C", 0.6667, 0.1667, 0.1192], ["C", 0.8333, 0.5, 0.1192], ["C", 0.0, 0.8333, 0.1192], ["C", 0.0, 0.3333, 0.1192], ["Si", 0.1667, 0.6667, 0.1589], ["Si", 0.3333, 0.0, 0.1589], ["Si", 0.1667, 0.1667, 0.1589], ["Si", 0.3333, 0.5, 0.1589], ["Si", 0.5, 0.8333, 0.1589], ["Si", 0.5, 0.3333, 0.1589], ["Si", 0.6667, 0.6667, 0.1589], ["Si", 0.8333, 0.0, 0.1589], ["Si", 0.6667, 0.1667, 0.1589], ["Si", 0.8333, 0.5, 0.1589], ["Si", 0.0, 0.8333, 0.1589], ["Si", 0.0, 0.3333, 0.1589], ["C", 1.0, 0.5, 0.172], ["C", 0.1667, 0.8333, 0.172], ["C", 0.0, 0.0, 0.172], ["C", 0.1667, 0.3333, 0.172], ["C", 0.3333, 0.6667, 0.172], ["C", 0.3333, 0.1667, 0.172], ["C", 0.5, 0.5, 0.172], ["C", 0.6667, 0.8333, 0.172], ["C", 0.5, 1.0, 0.172], ["C", 0.6667, 0.3333, 0.172], ["C", 0.8333, 0.6667, 0.172], ["C", 0.8333, 0.1667, 0.172], ["Si", 1.0, 0.5, 0.2119], ["Si", 0.1667, 0.8333, 0.2119], ["Si", 0.0, 0.0, 0.2119], ["Si", 0.1667, 0.3333, 0.2119], ["Si", 0.3333, 0.6667, 0.2119], ["Si", 0.3333, 0.1667, 0.2119], ["Si", 0.5, 0.5, 0.2119], ["Si", 0.6667, 0.8333, 0.2119], ["Si", 0.5, 1.0, 0.2119], ["Si", 0.6667, 0.3333, 0.2119], ["Si", 0.8333, 0.6667, 0.2119], ["Si", 0.8333, 0.1667, 0.2119], ["C", 0.1667, 0.6667, 0.2251], ["C", 0.3333, 0.0, 0.2251], ["C", 0.1667, 0.1667, 0.2251], ["C", 0.3333, 0.5, 0.2251], ["C", 0.5, 0.8333, 0.2251], ["C", 0.5, 0.3333, 0.2251], ["C", 0.6667, 0.6667, 0.2251], ["C", 0.8333, 0.0, 0.2251], ["C", 0.6667, 0.1667, 0.2251], ["C", 0.8333, 0.5, 0.2251], ["C", 0.0, 0.8333, 0.2251], ["C", 0.0, 0.3333, 0.2251], ["H", 0.1667, 0.6667, 0.2476], ["H", 0.3333, 0.0, 0.2476], ["H", 0.1667, 0.1667, 0.2476], ["H", 0.3333, 0.5, 0.2476], ["H", 0.5, 0.8333, 0.2476], ["H", 0.5, 0.3333, 0.2476], ["H", 0.6667, 0.6667, 0.2476], ["H", 0.8333, 0.0, 0.2476], ["H", 0.6667, 0.1667, 0.2476], ["H", 0.8333, 0.5, 0.2476], ["H", 0.0, 0.8333, 0.2476], ["H", 0.0, 0.3333, 0.2476], ["O", 0.976, 0.8129, 0.6598], ["O", 0.0068, 0.9338, 0.8101], ["Ge", 0.9775, 0.4871, 0.7367], ["Ge", 0.3854, 0.8904, 0.6777], ["O", 0.9708, 0.9695, 0.9632], ["O", 0.8404, 0.026, 0.6559], ["O", 0.8914, 0.1347, 0.8154], ["O", 0.2663, 0.1005, 0.8223], ["O", 0.1283, 0.1124, 0.652], ["Ge", 0.7636, 0.8241, 0.7396], ["O", 0.4575, 0.0314, 0.7015], ["O", 0.6915, 0.4475, 0.7756], ["O", 0.4433, 0.3818, 0.9282], ["O", 0.6519, 0.7352, 0.6618], ["O", 0.5793, 0.7663, 0.7429], ["Ge", 0.8466, 0.1187, 0.8519], ["O", 0.0137, 0.5247, 0.9655], ["O", 0.2965, 0.9699, 0.6541], ["Ta", 0.8614, 0.6801, 0.8933], ["O", 0.3829, 0.0874, 0.9164], ["Ge", 0.5099, 0.9496, 0.871], ["O", 0.0493, 0.4839, 0.7043], ["Ge", 0.398, 0.1893, 0.8502], ["O", 0.5133, 0.9281, 0.9075], ["O", 0.5009, 0.002, 0.965], ["O", 0.8584, 0.1702, 0.6097], ["O", 0.6501, 0.3579, 0.9656], ["O", 0.2174, 0.3211, 0.8208], ["O", 0.94, 0.5727, 0.8738], ["O", 0.0129, 0.4905, 0.6113], ["O", 0.7256, 0.4834, 0.909], ["O", 0.2849, 0.5338, 0.731], ["O", 0.6735, 0.9733, 0.8566], ["Ge", 0.6794, 0.5064, 0.6274], ["O", 0.2147, 0.8237, 0.8099], ["O", 0.1633, 0.5408, 0.8112], ["O", 0.8268, 0.7843, 0.7085], ["Ge", 0.8005, 0.7233, 0.6742], ["Ge", 0.9752, 0.4328, 0.8813], ["O", 0.1568, 0.4979, 0.8722], ["Ge", 0.9663, 0.1821, 0.7452], ["O", 0.5067, 0.0311, 0.6103], ["Ge", 0.4469, 0.5835, 0.7473], ["O", 0.1606, 0.3338, 0.6097], ["O", 0.4309, 0.5746, 0.8415], ["O", 0.8556, 0.2799, 0.8615], ["Ge", 0.2346, 0.5695, 0.6959], ["O", 0.9989, 0.0023, 0.6104], ["Ge", 0.7902, 0.6235, 0.7901], ["O", 0.1404, 0.1338, 0.9189], ["O", 0.8574, 0.1955, 0.9665], ["O", 0.201, 0.3595, 0.9639], ["Ge", 0.2901, 0.6433, 0.8919], ["O", 0.5327, 0.3636, 0.8409], ["O", 0.5381, 0.2418, 0.6586], ["Ge", 0.6667, 0.4472, 0.7393], ["Ge", 0.44, 0.114, 0.6325], ["Ge", 0.0928, 0.0441, 0.885], ["O", 0.3183, 0.7571, 0.7024], ["Ge", 0.1379, 0.9102, 0.8283], ["O", 0.9735, 0.3661, 0.9155], ["Ge", 0.3469, 0.517, 0.948], ["O", 0.5238, 0.911, 0.6555], ["O", 0.3134, 0.6329, 0.6106], ["O", 0.0622, 0.3079, 0.6553], ["O", 0.3211, 0.2081, 0.696], ["O", 0.8009, 0.6395, 0.9679], ["Ge", 0.8402, 0.2037, 0.9306], ["Ge", 0.1022, 0.9398, 0.6372], ["Ge", 0.5816, 0.5487, 0.8419], ["O", 0.3368, 0.1633, 0.6108], ["O", 0.3774, 0.5718, 0.9129], ["Ge", 0.5151, 0.0567, 0.9304], ["O", 0.372, 0.7711, 0.8645], ["O", 0.3241, 0.1607, 0.9662], ["O", 0.6826, 0.207, 0.9224], ["O", 0.7116, 0.6468, 0.8668], ["O", 0.8243, 0.657, 0.61], ["Ge", 0.9796, 0.1497, 0.6328], ["O", 0.8223, 0.009, 0.7413], ["O", 0.3084, 0.4556, 0.6816], ["O", 0.7239, 0.7087, 0.9237], ["O", 0.6727, 0.6434, 0.8116], ["O", 0.2812, 0.1837, 0.8759], ["O", 0.2042, 0.6046, 0.6593], ["O", 0.0921, 0.8886, 0.8643], ["O", 0.596, 0.283, 0.7221], ["Ta", 0.1861, 0.2594, 0.6834], ["O", 0.9779, 0.702, 0.925], ["Ge", 0.1006, 0.6481, 0.7965], ["O", 0.5437, 0.5053, 0.7313], ["Ge", 0.3066, 0.5064, 0.8136], ["O", 0.1819, 0.8341, 0.9663], ["O", 0.9155, 0.3116, 0.7515], ["Ge", 0.6685, 0.889, 0.6458], ["O", 0.4767, 0.0793, 0.8552], ["O", 0.1487, 0.8523, 0.6106], ["O", 0.7278, 0.5385, 0.663], ["O", 0.8447, 0.5305, 0.7264], ["O", 0.6669, 0.348, 0.611], ["Ge", 0.1587, 0.4909, 0.6304], ["Ge", 0.3164, 0.195, 0.9304], ["O", 0.0641, 0.2133, 0.7135], ["Ta", 0.6505, 0.5065, 0.9419], ["O", 0.2176, 0.7074, 0.9168], ["Ge", 0.4802, 0.1996, 0.6947], ["O", 0.0059, 0.1039, 0.8586], ["O", 0.9319, 0.894, 0.901], ["O", 0.5232, 0.5004, 0.6119], ["O", 0.6651, 0.8491, 0.6102], ["O", 0.8262, 0.0426, 0.9184], ["O", 0.9342, 0.6266, 0.8086], ["O", 0.3278, 0.6547, 0.966], ["O", 0.6823, 0.8528, 0.9642], ["O", 0.4051, 0.5372, 0.7825], ["Ge", 0.8248, 0.896, 0.9376], ["O", 0.0913, 0.6264, 0.76], ["Ge", 0.102, 0.6824, 0.9444], ["Ta", 0.0677, 0.1376, 0.8103], ["O", 0.8381, 0.7563, 0.764], ["O", 0.0782, 0.1763, 0.7717], ["O", 0.5049, 0.5405, 0.968]]}, "structure_after_r2scan": {"lattice_angstrom": [[9.228, 5.328, 0.0], [-9.228, 5.328, 0.0], [0.0, 0.0, 47.539]], "sites_fractional": [["Si", 0.0012, 0.5026, 0.5764], ["Si", 0.1591, 0.8335, 0.5756], ["Si", 0.9966, 0.0025, 0.5766], ["Si", 0.1702, 0.3435, 0.5774], ["Si", 0.3355, 0.6721, 0.5749], ["Si", 0.3359, 0.1643, 0.5778], ["Si", 0.5016, 0.4997, 0.5768], ["Si", 0.6647, 0.8334, 0.5758], ["Si", 0.5007, 0.0014, 0.5754], ["Si", 0.6673, 0.3338, 0.5759], ["Si", 0.8302, 0.6665, 0.576], ["Si", 0.8355, 0.1685, 0.5762], ["C", 0.1659, 0.6696, 0.5628], ["C", 0.3311, 0.9985, 0.5633], ["C", 0.1691, 0.171, 0.5658], ["C", 0.337, 0.5038, 0.5633], ["C", 0.5011, 0.8365, 0.5626], ["C", 0.499, 0.3318, 0.5634], ["C", 0.6651, 0.667, 0.5629], ["C", 0.8317, 0.0009, 0.5629], ["C", 0.6685, 0.1685, 0.5634], ["C", 0.8342, 0.5012, 0.5633], ["C", 0.995, 0.8354, 0.5629], ["C", 0.0013, 0.3359, 0.5632], ["Si", 0.1663, 0.6672, 0.5233], ["Si", 0.3328, 0.9996, 0.5235], ["Si", 0.1675, 0.1679, 0.5244], ["Si", 0.3343, 0.5003, 0.5236], ["Si", 0.5001, 0.8338, 0.5231], ["Si", 0.4993, 0.3327, 0.5237], ["Si", 0.6662, 0.6666, 0.5234], ["Si", 0.833, 0.9998, 0.5234], ["Si", 0.6673, 0.1673, 0.5235], ["Si", 0.8338, 0.5001, 0.5235], ["Si", 0.9983, 0.8335, 0.5234], ["Si", 0.0003, 0.3337, 0.5236], ["C", 0.1667, 0.5, 0.5104], ["C", 0.3333, 0.8333, 0.5104], ["C", 0.1667, 1.0, 0.5104], ["C", 0.3333, 0.3333, 0.5104], ["C", 0.5, 0.6667, 0.5104], ["C", 0.5, 0.1667, 0.5104], ["C", 0.6667, 0.5, 0.5104], ["C", 0.8333, 0.8333, 0.5104], ["C", 0.6667, 1.0, 0.5104], ["C", 0.8333, 0.3333, 0.5104], ["C", 0.0, 0.6667, 0.5104], ["C", 0.0, 0.1667, 0.5104], ["Si", 0.1667, 0.5, 0.4705], ["Si", 0.3333, 0.8333, 0.4705], ["Si", 0.1667, 1.0, 0.4705], ["Si", 0.3333, 0.3333, 0.4705], ["Si", 0.5, 0.6667, 0.4705], ["Si", 0.5, 0.1667, 0.4705], ["Si", 0.6667, 0.5, 0.4705], ["Si", 0.8333, 0.8333, 0.4705], ["Si", 0.6667, 1.0, 0.4705], ["Si", 0.8333, 0.3333, 0.4705], ["Si", 0.0, 0.6667, 0.4705], ["Si", 0.0, 0.1667, 0.4705], ["C", 0.1667, 0.6667, 0.4573], ["C", 0.3333, 0.0, 0.4573], ["C", 0.1667, 0.1667, 0.4573], ["C", 0.3333, 0.5, 0.4573], ["C", 0.5, 0.8333, 0.4573], ["C", 0.5, 0.3333, 0.4573], ["C", 0.6667, 0.6667, 0.4573], ["C", 0.8333, 0.0, 0.4573], ["C", 0.6667, 0.1667, 0.4573], ["C", 0.8333, 0.5, 0.4573], ["C", 0.0, 0.8333, 0.4573], ["C", 0.0, 0.3333, 0.4573], ["Si", 0.1667, 0.6667, 0.4176], ["Si", 0.3333, 0.0, 0.4176], ["Si", 0.1667, 0.1667, 0.4176], ["Si", 0.3333, 0.5, 0.4176], ["Si", 0.5, 0.8333, 0.4176], ["Si", 0.5, 0.3333, 0.4176], ["Si", 0.6667, 0.6667, 0.4176], ["Si", 0.8333, 0.0, 0.4176], ["Si", 0.6667, 0.1667, 0.4176], ["Si", 0.8333, 0.5, 0.4176], ["Si", 0.0, 0.8333, 0.4176], ["Si", 0.0, 0.3333, 0.4176], ["C", 1.0, 0.5, 0.4044], ["C", 0.1667, 0.8333, 0.4044], ["C", 0.0, 0.0, 0.4044], ["C", 0.1667, 0.3333, 0.4044], ["C", 0.3333, 0.6667, 0.4044], ["C", 0.3333, 0.1667, 0.4044], ["C", 0.5, 0.5, 0.4044], ["C", 0.6667, 0.8333, 0.4044], ["C", 0.5, 1.0, 0.4044], ["C", 0.6667, 0.3333, 0.4044], ["C", 0.8333, 0.6667, 0.4044], ["C", 0.8333, 0.1667, 0.4044], ["Si", 1.0, 0.5, 0.3646], ["Si", 0.1667, 0.8333, 0.3646], ["Si", 0.0, 0.0, 0.3646], ["Si", 0.1667, 0.3333, 0.3646], ["Si", 0.3333, 0.6667, 0.3646], ["Si", 0.3333, 0.1667, 0.3646], ["Si", 0.5, 0.5, 0.3646], ["Si", 0.6667, 0.8333, 0.3646], ["Si", 0.5, 1.0, 0.3646], ["Si", 0.6667, 0.3333, 0.3646], ["Si", 0.8333, 0.6667, 0.3646], ["Si", 0.8333, 0.1667, 0.3646], ["C", 0.1667, 0.6667, 0.3513], ["C", 0.3333, 0.0, 0.3513], ["C", 0.1667, 0.1667, 0.3513], ["C", 0.3333, 0.5, 0.3513], ["C", 0.5, 0.8333, 0.3513], ["C", 0.5, 0.3333, 0.3513], ["C", 0.6667, 0.6667, 0.3513], ["C", 0.8333, 0.0, 0.3513], ["C", 0.6667, 0.1667, 0.3513], ["C", 0.8333, 0.5, 0.3513], ["C", 0.0, 0.8333, 0.3513], ["C", 0.0, 0.3333, 0.3513], ["H", 0.1667, 0.6667, 0.3288], ["H", 0.3333, 0.0, 0.3288], ["H", 0.1667, 0.1667, 0.3288], ["H", 0.3333, 0.5, 0.3288], ["H", 0.5, 0.8333, 0.3288], ["H", 0.5, 0.3333, 0.3288], ["H", 0.6667, 0.6667, 0.3288], ["H", 0.8333, 0.0, 0.3288], ["H", 0.6667, 0.1667, 0.3288], ["H", 0.8333, 0.5, 0.3288], ["H", 0.0, 0.8333, 0.3288], ["H", 0.0, 0.3333, 0.3288], ["Si", 0.0024, 0.503, 0.0004], ["Si", 0.1695, 0.8324, 0.0004], ["Si", 0.9918, 0.9909, 0.9974], ["Si", 0.1684, 0.3342, 0.9996], ["Si", 0.334, 0.6673, 0.0017], ["Si", 0.3304, 0.1656, 0.9999], ["Si", 0.5002, 0.5033, 0.0023], ["Si", 0.6692, 0.8349, 0.9986], ["Si", 0.5004, 0.9999, 0.9999], ["Si", 0.6654, 0.3349, 0.0004], ["Si", 0.8289, 0.6602, 0.001], ["Si", 0.8354, 0.1695, 0.0002], ["C", 0.1682, 0.6672, 0.0142], ["C", 0.3342, 0.001, 0.013], ["C", 0.161, 0.1625, 0.0115], ["C", 0.3327, 0.4997, 0.0142], ["C", 0.5018, 0.834, 0.0128], ["C", 0.4976, 0.3336, 0.0134], ["C", 0.6669, 0.6688, 0.0139], ["C", 0.8332, 0.0008, 0.0126], ["C", 0.6666, 0.1677, 0.0126], ["C", 0.8338, 0.4973, 0.0139], ["C", 0.9993, 0.8302, 0.0122], ["C", 0.0028, 0.3358, 0.0128], ["Si", 0.1667, 0.6666, 0.0533], ["Si", 0.3335, 0.0001, 0.0528], ["Si", 0.1646, 0.1653, 0.0521], ["Si", 0.3329, 0.4997, 0.0535], ["Si", 0.5008, 0.8336, 0.0527], ["Si", 0.4994, 0.3332, 0.053], ["Si", 0.6668, 0.6675, 0.0532], ["Si", 0.8334, 0.9999, 0.0524], ["Si", 0.6666, 0.1668, 0.0527], ["Si", 0.8335, 0.4993, 0.0532], ["Si", 0.9999, 0.8329, 0.0524], ["Si", 0.0008, 0.3339, 0.0527], ["C", 0.1667, 0.5, 0.0661], ["C", 0.3333, 0.8333, 0.0661], ["C", 0.1667, 1.0, 0.0661], ["C", 0.3333, 0.3333, 0.0661], ["C", 0.5, 0.6667, 0.0661], ["C", 0.5, 0.1667, 0.0661], ["C", 0.6667, 0.5, 0.0661], ["C", 0.8333, 0.8333, 0.0661], ["C", 0.6667, 1.0, 0.0661], ["C", 0.8333, 0.3333, 0.0661], ["C", 0.0, 0.6667, 0.0661], ["C", 0.0, 0.1667, 0.0661], ["Si", 0.1667, 0.5, 0.1059], ["Si", 0.3333, 0.8333, 0.1059], ["Si", 0.1667, 1.0, 0.1059], ["Si", 0.3333, 0.3333, 0.1059], ["Si", 0.5, 0.6667, 0.1059], ["Si", 0.5, 0.1667, 0.1059], ["Si", 0.6667, 0.5, 0.1059], ["Si", 0.8333, 0.8333, 0.1059], ["Si", 0.6667, 1.0, 0.1059], ["Si", 0.8333, 0.3333, 0.1059], ["Si", 0.0, 0.6667, 0.1059], ["Si", 0.0, 0.1667, 0.1059], ["C", 0.1667, 0.6667, 0.1192], ["C", 0.3333, 0.0, 0.1192], ["C", 0.1667, 0.1667, 0.1192], ["C", 0.3333, 0.5, 0.1192], ["C", 0.5, 0.8333, 0.1192], ["C", 0.5, 0.3333, 0.1192], ["C", 0.6667, 0.6667, 0.1192], ["C", 0.8333, 0.0, 0.1192], ["C", 0.6667, 0.1667, 0.1192], ["C", 0.8333, 0.5, 0.1192], ["C", 0.0, 0.8333, 0.1192], ["C", 0.0, 0.3333, 0.1192], ["Si", 0.1667, 0.6667, 0.1589], ["Si", 0.3333, 0.0, 0.1589], ["Si", 0.1667, 0.1667, 0.1589], ["Si", 0.3333, 0.5, 0.1589], ["Si", 0.5, 0.8333, 0.1589], ["Si", 0.5, 0.3333, 0.1589], ["Si", 0.6667, 0.6667, 0.1589], ["Si", 0.8333, 0.0, 0.1589], ["Si", 0.6667, 0.1667, 0.1589], ["Si", 0.8333, 0.5, 0.1589], ["Si", 0.0, 0.8333, 0.1589], ["Si", 0.0, 0.3333, 0.1589], ["C", 1.0, 0.5, 0.172], ["C", 0.1667, 0.8333, 0.172], ["C", 0.0, 0.0, 0.172], ["C", 0.1667, 0.3333, 0.172], ["C", 0.3333, 0.6667, 0.172], ["C", 0.3333, 0.1667, 0.172], ["C", 0.5, 0.5, 0.172], ["C", 0.6667, 0.8333, 0.172], ["C", 0.5, 1.0, 0.172], ["C", 0.6667, 0.3333, 0.172], ["C", 0.8333, 0.6667, 0.172], ["C", 0.8333, 0.1667, 0.172], ["Si", 1.0, 0.5, 0.2119], ["Si", 0.1667, 0.8333, 0.2119], ["Si", 0.0, 0.0, 0.2119], ["Si", 0.1667, 0.3333, 0.2119], ["Si", 0.3333, 0.6667, 0.2119], ["Si", 0.3333, 0.1667, 0.2119], ["Si", 0.5, 0.5, 0.2119], ["Si", 0.6667, 0.8333, 0.2119], ["Si", 0.5, 1.0, 0.2119], ["Si", 0.6667, 0.3333, 0.2119], ["Si", 0.8333, 0.6667, 0.2119], ["Si", 0.8333, 0.1667, 0.2119], ["C", 0.1667, 0.6667, 0.2251], ["C", 0.3333, 0.0, 0.2251], ["C", 0.1667, 0.1667, 0.2251], ["C", 0.3333, 0.5, 0.2251], ["C", 0.5, 0.8333, 0.2251], ["C", 0.5, 0.3333, 0.2251], ["C", 0.6667, 0.6667, 0.2251], ["C", 0.8333, 0.0, 0.2251], ["C", 0.6667, 0.1667, 0.2251], ["C", 0.8333, 0.5, 0.2251], ["C", 0.0, 0.8333, 0.2251], ["C", 0.0, 0.3333, 0.2251], ["H", 0.1667, 0.6667, 0.2476], ["H", 0.3333, 0.0, 0.2476], ["H", 0.1667, 0.1667, 0.2476], ["H", 0.3333, 0.5, 0.2476], ["H", 0.5, 0.8333, 0.2476], ["H", 0.5, 0.3333, 0.2476], ["H", 0.6667, 0.6667, 0.2476], ["H", 0.8333, 0.0, 0.2476], ["H", 0.6667, 0.1667, 0.2476], ["H", 0.8333, 0.5, 0.2476], ["H", 0.0, 0.8333, 0.2476], ["H", 0.0, 0.3333, 0.2476], ["O", 0.9635, 0.7445, 0.6622], ["O", 0.9887, 0.8803, 0.8117], ["Ge", 0.9706, 0.4157, 0.7363], ["Ge", 0.3452, 0.7878, 0.676], ["O", 0.9677, 0.9606, 0.9632], ["O", 0.8055, 0.9838, 0.6573], ["O", 0.8856, 0.0943, 0.8157], ["O", 0.2526, 0.0389, 0.8232], ["O", 0.1358, 0.0395, 0.6568], ["Ge", 0.7613, 0.7466, 0.7432], ["O", 0.3563, 0.9168, 0.7015], ["O", 0.6713, 0.3545, 0.7748], ["O", 0.4704, 0.3505, 0.9237], ["O", 0.6433, 0.6916, 0.6611], ["O", 0.5777, 0.6801, 0.7498], ["Ge", 0.8447, 0.0893, 0.8523], ["O", 0.0135, 0.5179, 0.9658], ["O", 0.2815, 0.8987, 0.6506], ["Ta", 0.8748, 0.6696, 0.8928], ["O", 0.3606, 0.0429, 0.9186], ["Ge", 0.5105, 0.9072, 0.8729], ["O", 0.066, 0.4395, 0.7053], ["Ge", 0.3889, 0.1339, 0.8499], ["O", 0.5058, 0.8941, 0.9096], ["O", 0.5048, 0.9923, 0.9659], ["O", 0.844, 0.1686, 0.6106], ["O", 0.6549, 0.3478, 0.9662], ["O", 0.2077, 0.2631, 0.8242], ["O", 0.9487, 0.5535, 0.8732], ["O", 0.0176, 0.5116, 0.6111], ["O", 0.7597, 0.478, 0.9116], ["O", 0.2841, 0.4474, 0.7361], ["O", 0.6764, 0.9401, 0.8587], ["Ge", 0.6691, 0.4918, 0.6259], ["O", 0.1822, 0.7561, 0.8111], ["O", 0.1887, 0.5014, 0.8083], ["O", 0.8123, 0.7214, 0.7096], ["Ge", 0.7849, 0.6705, 0.6749], ["Ge", 0.9696, 0.4062, 0.8811], ["O", 0.1506, 0.4606, 0.8725], ["Ge", 0.9596, 0.109, 0.7455], ["O", 0.5081, 0.0067, 0.6098], ["Ge", 0.4506, 0.4945, 0.7505], ["O", 0.1774, 0.3757, 0.6118], ["O", 0.4362, 0.5226, 0.8412], ["O", 0.8538, 0.2507, 0.8612], ["Ge", 0.2521, 0.5044, 0.703], ["O", 0.9862, 0.0041, 0.6113], ["Ge", 0.7778, 0.5289, 0.7894], ["O", 0.1485, 0.131, 0.9184], ["O", 0.8508, 0.1867, 0.9665], ["O", 0.1927, 0.3544, 0.9647], ["Ge", 0.2839, 0.6025, 0.8926], ["O", 0.5292, 0.3073, 0.842], ["O", 0.5157, 0.163, 0.6626], ["Ge", 0.6487, 0.3458, 0.7383], ["Ge", 0.4238, 0.0641, 0.6332], ["Ge", 0.0908, 0.0249, 0.8867], ["O", 0.3677, 0.6884, 0.7036], ["Ge", 0.1166, 0.8517, 0.8299], ["O", 0.9632, 0.3438, 0.9157], ["Ge", 0.3392, 0.5126, 0.9506], ["O", 0.5073, 0.8691, 0.6571], ["O", 0.3319, 0.6741, 0.6092], ["O", 0.0492, 0.2294, 0.6565], ["O", 0.3145, 0.1634, 0.7003], ["O", 0.8, 0.6319, 0.9677], ["Ge", 0.829, 0.183, 0.9308], ["Ge", 0.1035, 0.8761, 0.6429], ["Ge", 0.5853, 0.4943, 0.8428], ["O", 0.3458, 0.1471, 0.6127], ["O", 0.369, 0.5337, 0.9147], ["Ge", 0.5057, 0.0284, 0.9307], ["O", 0.3817, 0.7269, 0.8659], ["O", 0.3257, 0.1621, 0.9662], ["O", 0.6692, 0.1803, 0.9211], ["O", 0.7091, 0.6037, 0.8675], ["O", 0.8148, 0.6495, 0.6105], ["Ge", 0.9297, 0.1045, 0.633], ["O", 0.8215, 0.9308, 0.748], ["O", 0.2916, 0.397, 0.6807], ["O", 0.7254, 0.6924, 0.9227], ["O", 0.6784, 0.5714, 0.8116], ["O", 0.2767, 0.1379, 0.8755], ["O", 0.2095, 0.6073, 0.6602], ["O", 0.0674, 0.841, 0.8656], ["O", 0.5684, 0.1757, 0.7229], ["Ta", 0.1695, 0.1922, 0.6826], ["O", 0.997, 0.7076, 0.924], ["Ge", 0.0924, 0.5814, 0.7962], ["O", 0.5442, 0.4264, 0.7307], ["Ge", 0.3113, 0.4428, 0.8139], ["O", 0.1864, 0.8258, 0.9662], ["O", 0.9077, 0.2393, 0.7501], ["Ge", 0.6429, 0.8391, 0.6458], ["O", 0.4658, 0.0251, 0.8559], ["O", 0.1269, 0.8295, 0.6091], ["O", 0.7059, 0.4908, 0.6617], ["O", 0.8261, 0.437, 0.725], ["O", 0.6656, 0.339, 0.6107], ["Ge", 0.1791, 0.5337, 0.6261], ["Ge", 0.3225, 0.178, 0.9298], ["O", 0.0444, 0.1336, 0.7131], ["Ta", 0.6556, 0.4899, 0.9409], ["O", 0.2125, 0.6693, 0.9172], ["Ge", 0.437, 0.1022, 0.6967], ["O", 0.0015, 0.0715, 0.859], ["O", 0.9317, 0.8802, 0.9021], ["O", 0.5149, 0.4924, 0.6116], ["O", 0.6573, 0.8293, 0.6098], ["O", 0.8203, 0.0238, 0.9188], ["O", 0.9147, 0.5183, 0.8079], ["O", 0.3313, 0.6564, 0.9668], ["O", 0.6772, 0.8367, 0.9643], ["O", 0.4055, 0.4318, 0.7848], ["Ge", 0.8197, 0.8778, 0.9382], ["O", 0.0794, 0.5579, 0.7596], ["Ge", 0.1074, 0.6727, 0.9446], ["Ta", 0.0565, 0.0852, 0.8115], ["O", 0.8405, 0.6682, 0.7639], ["O", 0.0786, 0.1277, 0.7729], ["O", 0.4951, 0.5152, 0.9666]]}, "definitions": "The barrier for holes is the channel's valence edge less the insulator's, and that for electrons is the insulator's conduction edge less the channel's. By our own rule, the glass's valence edge passes over one filled level for every 20 anions, which in oxides usually puts it 0.2 to 0.7 eV under the highest, and with nitrogen can put it further. Its conduction edge passes over up to as many empty levels that are spread over fewer than ten atoms.", "run_times": ["r²SCAN and HSE06 on the channel's crystal (8 atoms): 8 s on 16 vCPUs (Intel Xeon).", "melt, quench and vibrations of the glass with PET-MAD, 6 runs (113 atoms): 2,566 to 3,112 s each on 4 vCPUs (AMD EPYC).", "r²SCAN relaxation of the glass in the DFT code, 6 runs (113 atoms): 136 to 574 s each on 16 vCPUs (AMD EPYC, Intel Xeon).", "levels of the glass in the DFT code, once with HSE06 and twice with dielectric-dependent PBE0, 6 runs (113 atoms): 417 to 1,131 s each on 16 vCPUs (AMD EPYC, Intel Xeon).", "melt and quench of the insulator on the channel with PET-MAD, 10 runs (290 atoms): 890 to 2,941 s each on 16 vCPUs (AMD EPYC, Intel Xeon).", "r²SCAN relaxation of the stack in the DFT code, 10 runs (386 atoms): 218 to 754 s each on 16 vCPUs (AMD EPYC, Intel Xeon)."]}